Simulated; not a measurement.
{"step": "Si–H → bare Si + H in a nearby bond", "site": "a dangling bond on Si, backed by three Si", "place": "0.7 Å into the Si from interface 2, the lower (001) face of Si under HfO₂", "stack": "HfO₂ on Si(001)", "series": ["H that leaves one passivated site, to end in a nearby bond (at H124, a dangling bond on Si, backed by three Si) in a stack of HfO₂ on Si(001), by the charge", "the step X–H → bare X + H in a nearby bond (X is the site's own atom), at the dangling bonds in a stack of HfO₂ on Si(001)"], "model": "The clean cell has 237 atoms and is 10.9 × 10.9 Å in the plane. It repeats 17 Å of Si and 14 Å of amorphous HfO₂, with no vacuum. The cell is a periodic stack of 17 Å of Si(001), at its own r²SCAN lattice in the plane, and 14 Å of amorphous HfO₂, of about 10.0 g/cm³. The channel's two faces have 24 Si–O and 4 Si–H bonds, and 2 Si–Si between their own atoms. The film has just enough oxygen to close every shell. The learned potentials NEP89 and PET-MAD melted the film and cooled it over about 160 ps, with restraints that kept the faces' chosen bonds, the layers and a small dipole, and kept it from crystallising. It was chosen from several such quenches for a clean gap and a weak field in the channel, in r²SCAN. r²SCAN made and undid 24 defects in it, to let it settle, and relaxed its atoms and its period. A real interface has many local structures, and this is only one model.", "method": "Plane-wave PAW DFT in our DFT code, with waves that fade out about a cutoff of 510 eV and end at 561, the one k-point (¼, ¼, ¼) and 0.01 eV of Gaussian smearing. A model of springs sketched routes for this step, with its possible partners and the sides from which they meet. A learned potential followed those, and proposed 4 routes. The meta-GGA r²SCAN took a single point at each one's top, and relaxed the ends of each, with all atoms free in a fixed lattice. It ran a climbing-image nudged elastic band of five inner images on 3 of them, and the one with about the lowest top is given, with a preference for the named bonds and for low ends. The screened hybrid HSE06 then relaxed that route's ends and band again. The values in the double range-separated hybrid HISS are single points on HSE06's structures. The values in the GGA RPBE are single points on r²SCAN's structures. The periodic images of each stage's fitted dipole are removed by this study's own model of layered dielectrics. Every functional's start, top and end were solved with a search for lower electronic states. This is one step at one site of one model, and another mechanism can be lower. The energies have no vibrations, tunnelling or temperature.", "known_errors": "Against 10 measured activation energies of H₂'s reaction with dangling bonds and of the H's loss, with zero-point terms, HSE06 was 0.35 eV off on average (16% of their size). That missed our marks, but beat predicting no change between like cases. The others' mean misses were: HISS 0.36 eV (17%), r²SCAN 0.39 eV (18%). At the Si and Ge of a channel, its barriers counted from H₂ in the gas were on average 0.33 eV too low (21%), and its energies to free an H atom 0.48 eV too high (18%). Some of the measured barriers count from H₂ dissolved in the oxide, which could move that first error by 0.1 eV (6%) either way. Those are all in Si, SiGe, SiC or SiO₂, and no other material's, passivant's or step's energy was checked. In 162 cases drawn at random, a wider search from another seed found a top over 0.1 eV lower in r²SCAN for 11, by up to 1.05 eV (65% of its barrier). In 124 cases, VASP's r²SCAN barrier on the same structures differed by 0.01 eV on average (0.9%).", "notes": ["In HSE06 Si6 doesn't end bare, but bonded to Hf169 too.", "In r²SCAN another route's end, with the products placed otherwise, lies 0.08 eV under this one's, so the barrier from there is that much higher."], "conventions": "The reaction energy is the end's less the start's. Each is this route's own local minimum, with the reactants or the products side by side, and their lowest form can lie well under it. Atoms keep their numbers in the clean stack, but for added ones and the site's own H, which follow those, and z runs across the layers. Each near atom is given in one periodic image, so a bond may cross the cell's edge. An IAO charge is an atom's charge in our DFT code's intrinsic atomic orbitals.", "bonds_in_HSE06": {"broken": ["Si3–Si14", "Si6–H238"], "formed": ["Si3–H238", "Si6–Hf169", "Si14–H238"]}, "barrier_eV": {"HSE06": 1.89, "HISS": 2.1, "r²SCAN": 1.82, "RPBE": 1.68}, "reverse_barrier_eV": {"HSE06": 0.54, "HISS": 0.65, "r²SCAN": 0.52, "RPBE": 0.43}, "reaction_energy_eV": {"HSE06": 1.35, "HISS": 1.45, "r²SCAN": 1.3, "RPBE": 1.25}, "agreement_of_the_functionals": {"spread_of_the_barrier": "0.42 eV, or 22% of HSE06's barrier", "all_give_the_reaction_energy_one_sign": true}, "paths": {"HSE06": {"distance_along_it_angstrom": [0.0, 0.91, 1.71, 2.25, 3.05, 3.98, 4.78], "uncorrected_energy_eV": [0.0, 0.36, 1.28, 1.3, 1.9, 1.46, 1.36], "lengths_angstrom": {"Si3–Si14": [2.33, 2.34, 2.35, 2.34, 2.54, 2.99, 3.03], "Si3–H238": [4.2, 3.41, 2.9, 2.73, 1.99, 1.6, 1.58], "Si6–Hf169": [3.74, 3.76, 3.31, 3.13, 3.2, 3.16, 3.19], "Si6–H238": [1.53, 1.5, 1.53, 1.63, 2.19, 2.91, 3.3], "Si14–H238": [3.34, 2.79, 2.03, 1.71, 1.54, 1.55, 1.59]}}, "r²SCAN": {"distance_along_it_angstrom": [0.0, 0.88, 1.58, 2.25, 3.01, 3.84, 4.74], "uncorrected_energy_eV": [0.0, 0.31, 1.12, 1.28, 1.83, 1.45, 1.3], "lengths_angstrom": {"Si3–Si14": [2.33, 2.34, 2.35, 2.34, 2.54, 2.98, 3.04], "Si3–H238": [4.22, 3.45, 2.96, 2.69, 1.98, 1.61, 1.58], "Si6–Hf169": [3.7, 3.74, 3.4, 3.14, 3.18, 3.14, 3.18], "Si6–H238": [1.53, 1.5, 1.51, 1.64, 2.22, 2.87, 3.32], "Si14–H238": [3.36, 2.85, 2.18, 1.73, 1.54, 1.54, 1.59]}}}, "hydrogen's_vibrations_in_r²SCAN": {"moving_atoms_with_all_others_held": ["H238"], "harmonic_modes_per_cm": {"start": [596, 636, 1902], "top": ["578i", 584, 1906], "end": [591, 845, 2082]}, "zero_point_energy_to_add_eV": {"barrier": {"H": -0.04, "D": -0.028}, "reverse_barrier": {"H": -0.064, "D": -0.045}, "reaction_energy": {"H": 0.024, "D": 0.017}}}, "rates": {"about": "Estimates as (kT/h) exp(−barrier/kT), with any zero-point term above, and with no entropy or tunnelling. They are for atoms that already lie as at that end, so the supply of a reactant isn't in them. A barrier under 0.15 eV has none, nor has a path with no top between its ends, or an end that is held or that lies over a dip. The isotope ratio is from the harmonic partition functions of the modes above. An error of 0.1 eV is a factor of 18 at 125 °C, and of 6 at 400 °C.", "forward at 125 °C": {"log10_per_second": {"HSE06": -10.5, "HISS": -13.2, "r²SCAN": -9.6, "RPBE": -7.8}, "spread_in_decades": 5.4, "rate_over_that_with_D_for_every_moving_H": 1.6}, "forward at 400 °C": {"log10_per_second": {"HSE06": -0.7, "HISS": -2.3, "r²SCAN": -0.2, "RPBE": 0.9}, "spread_in_decades": 3.2, "rate_over_that_with_D_for_every_moving_H": 1.5}, "reverse at 125 °C": {"log10_per_second": {"HSE06": 6.9, "HISS": 5.5, "r²SCAN": 7.1, "RPBE": 8.3}, "spread_in_decades": 2.8, "rate_over_that_with_D_for_every_moving_H": 1.8}, "reverse at 400 °C": {"log10_per_second": {"HSE06": 9.6, "HISS": 8.8, "r²SCAN": 9.7, "RPBE": 10.4}, "spread_in_decades": 1.6, "rate_over_that_with_D_for_every_moving_H": 1.6}}, "electrons_in_HSE06": {"gap of Si, eV": 1.13, "start": {"iao_charges": {"H238": -0.13, "Si6": 0.05, "Si3": 1.08, "Si14": -0.1}}, "top": {"iao_charges": {"H238": 0.05, "Si6": -0.33, "Si3": 1.13, "Si14": 0.03}, "localised orbitals over the valence edge of Si": [{"eV": -0.8, "spin": "both", "filling": 1.0, "largest_shares": {"Si6": 0.2, "Si13": 0.05, "Si7": 0.05, "Si21": 0.04}}]}, "end": {"iao_charges": {"H238": -0.16, "Si6": -0.37, "Si3": 1.27, "Si14": 0.22}, "localised orbitals over the valence edge of Si": [{"eV": -0.79, "spin": "both", "filling": 1.0, "largest_shares": {"Si6": 0.18, "Si7": 0.07, "Si21": 0.04, "Si13": 0.04}}]}}, "ends_in_HSE06": {"start": [{"atom": "H238", "bonds_angstrom": {"Si6": 1.531}}, {"atom": "Si6", "bonds_angstrom": {"H238": 1.531, "Si13": 2.33, "Si14": 2.356, "Si7": 2.409}, "bond_angles_degrees": [104.3, 105.5, 109.4, 109.4, 111.0, 116.8]}, {"atom": "Si3", "bonds_angstrom": {"O121": 1.609, "O118": 1.637, "Si14": 2.328, "Si11": 2.348}, "bond_angles_degrees": [100.6, 107.3, 108.3, 109.0, 110.5, 120.2]}, {"atom": "Si14", "bonds_angstrom": {"Si3": 2.328, "Si24": 2.349, "Si17": 2.352, "Si6": 2.356}, "bond_angles_degrees": [95.0, 100.4, 111.9, 113.5, 115.7, 120.9]}], "end": [{"atom": "H238", "bonds_angstrom": {"Si3": 1.584, "Si14": 1.587}, "bond_angles_degrees": [145.3]}, {"atom": "Si6", "bonds_angstrom": {"Si14": 2.358, "Si13": 2.371, "Si7": 2.422, "Hf169": 3.19}, "bond_angles_degrees": [91.3, 95.8, 96.0, 100.9, 104.0, 159.5]}, {"atom": "Si3", "bonds_angstrom": {"O121": 1.582, "H238": 1.584, "O118": 1.601, "Si11": 2.3}, "bond_angles_degrees": [96.3, 99.3, 107.2, 109.3, 113.3, 127.4]}, {"atom": "Si14", "bonds_angstrom": {"H238": 1.587, "Si6": 2.358, "Si24": 2.359, "Si17": 2.384}, "bond_angles_degrees": [84.2, 97.9, 108.3, 112.1, 112.2, 131.4]}]}, "near_atoms_in_HSE06_angstrom": {"start": {"H238": [-1.57, -1.21, -1.16], "Si14": [0.08, -0.01, 1.49], "Si3": [1.64, 1.14, 0.21], "Si6": [-1.78, -0.86, 0.32], "O121": [0.95, 1.61, -1.17], "O118": [2.85, 0.1, -0.15], "Si17": [1.5, -1.44, 2.7], "Si24": [-1.18, 1.43, 2.85], "Si7": [-3.39, 0.93, 0.28], "Hf174": [1.27, 1.13, -3.07], "O137": [-1.01, 0.82, -3.35], "O125": [-3.46, 1.34, -1.28], "Si15": [-2.54, 2.76, 1.45], "Si13": [-2.69, -2.7, 1.42], "Si11": [2.8, 2.7, 1.53], "Si2": [4.06, -0.97, 0.11], "Hf147": [-2.98, 1.38, -3.2], "O225": [-1.72, -1.81, -4.06], "Hf169": [-3.19, -2.35, -2.81], "O134": [3.26, 1.86, -2.91], "Si29": [-2.6, 0.02, 4.13], "Si30": [0.13, -2.74, 4.1], "Si32": [0.15, 2.76, 4.21], "Si21": [-4.01, -1.38, 2.84], "O152": [-1.89, -3.95, -2.9], "O158": [-4.1, -0.56, -3.31], "Si20": [4.25, 1.4, 2.83], "Si4": [4.05, 4.18, 0.26], "O123": [-4.38, -3.51, -1.42]}, "top, those over 0.1 Å from the start": {"H238": [0.0, 0.0, 0.0], "Si14": [-0.12, -0.17, 1.53], "Si6": [-1.93, -1.03, -0.03], "O118": [2.75, 0.0, -0.09], "O125": [-3.53, 1.42, -1.28], "Hf169": [-3.08, -2.3, -2.73]}, "end, those over 0.1 Å from the start": {"H238": [0.59, 0.93, 0.98], "Si14": [-0.3, -0.28, 1.51], "Si3": [1.84, 1.34, 0.11], "Si6": [-1.88, -0.99, -0.08], "O121": [1.03, 1.73, -1.19], "O118": [2.74, 0.03, -0.08], "Si24": [-1.3, 1.36, 2.88], "O125": [-3.54, 1.43, -1.28], "Si11": [2.87, 2.76, 1.59], "Hf169": [-3.08, -2.3, -2.74], "Si29": [-2.7, -0.02, 4.17]}}, "other_routes_in_r²SCAN": ["Its top lies 0.16 eV over the given one's.", "Its top lies 0.18 eV over the given one's."], "run_times": ["r²SCAN relaxation in our DFT code (237 atoms): 120 s on 16 vCPUs (AMD EPYC).", "r²SCAN single point with a search for lower states in our DFT code, 4 runs (237 atoms): 243 to 1,116 s each on 16 vCPUs (AMD EPYC, AMD EPYC 9755, Intel Xeon).", "sketches of the reaction's routes from a model of springs: 2 s on 2 vCPUs (AMD EPYC).", "searches for saddles and their ends with a learned potential, and not DFT (237 atoms): 26 s on one shared H100.", "r²SCAN single point in our DFT code, 4 runs (237 atoms): 54 to 216 s each on 16 vCPUs (AMD EPYC, Intel Xeon).", "r²SCAN relaxation of a reaction's end in our DFT code, 8 runs (237 atoms): 101 to 458 s each on 16 vCPUs (AMD EPYC, Intel Xeon).", "r²SCAN elastic band in our DFT code, 3 runs (237 atoms): 1,757 to 3,447 s each on 16 vCPUs (Intel Xeon).", "HSE06 relaxation in our DFT code (237 atoms): 712 s on 16 vCPUs (AMD EPYC).", "HSE06 single point with a search for lower states in our DFT code, 4 runs (237 atoms): 1,194 to 3,790 s each on 32 vCPUs (AMD EPYC, AMD EPYC 9755).", "HSE06 relaxation of a reaction's end in our DFT code, 2 runs (237 atoms): 422 to 787 s each on 16 vCPUs (AMD EPYC).", "HSE06 elastic band in our DFT code (237 atoms): 6,236 s on 32 vCPUs (AMD EPYC 9755).", "HISS single point with a search for lower states in our DFT code, 4 runs (237 atoms): 1,365 to 4,527 s each on 32 vCPUs (AMD EPYC, AMD EPYC 9755, Intel Xeon).", "RPBE single point with a search for lower states in our DFT code, 4 runs (237 atoms): 181 to 464 s each on 16 vCPUs (AMD EPYC, Intel Xeon Platinum 8259CL).", "r²SCAN displacements of hydrogen in our DFT code, 3 runs (237 atoms): 247 to 455 s each on 16 vCPUs (AMD EPYC, AMD EPYC 9755, Intel Xeon)."]}